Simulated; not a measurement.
{"formula": "MnSe", "space_group": "F-43m", "property": "Bader charges", "method": {"name": "r²SCAN, with Bader's analysis of the density", "program": "our DFT code", "known_error": "In our tests on over 100 crystals, our DFT code's and VASP's mean charges of an element differed by 0.01 e in the median, and by about 0.3 e at most, in perchlorates, where our DFT code's match a calculation with all the electrons."}, "notes": ["A Bader charge is not an oxidation state: in a salt it's usually smaller, and in an alloy it also counts how the atoms share the space.", "Our own script averages the atoms' charges, and gives any maximum of the density on a bond between two like atoms of a non-metal or metalloid to those atoms.", "The remaining notes are on the crystal's structure and ground state.", "r²SCAN can choose the wrong magnetic order, or give one to a crystal that really has none."], "caution": "The crystal's structure or ground state is in some doubt; see the notes after the results.", "values": {"mean_charges_e": {"Mn": 1.13, "Se": -1.13}, "mean_basin_volumes_Å3": {"Mn": 15.3, "Se": 34.6}}, "structure": {"cell": {"a": 5.841}, "sites": [["Mn", "4a", 0, 0, 0], ["Se", "4c", 0.25, 0.25, 0.25]], "relaxed_in": "r²SCAN", "starting_structure": "a measured one from the Crystallography Open Database"}, "ground_state": {"method": "r²SCAN", "program": "our DFT code", "energy_above_hull_meV_per_atom": 0, "magnetic_order": "antiferromagnetic"}, "notes_on_the_results": {"notes": ["The remaining notes are on the crystal's structure and ground state.", "In its magnetic order, a distortion strains the crystal by up to 0.4%, which is averaged out in the structure that is given.", "Without a U, the gap in r²SCAN of a compound with moments on an open d shell can be several times too narrow."]}, "run_times": {"this_property": ["Our DFT code, r²SCAN single point with Bader charges (8 atoms, 256 k-points, spin-polarised): 60 s on 4 vCPUs (AMD EPYC)."]}}